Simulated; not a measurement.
{"formula": "C3S2Cl4", "space_group": "P2_1/c", "property": "effective masses", "method": {"name": "r²SCAN+rVV10 without spin–orbit coupling or phonons, as the bare bands' conductivity masses, averaged over each edge's carriers at 300 K", "program": "The DFT code and BoltzTraP2 26.3.1"}, "notes": ["A carrier's mass is the harmonic mean over directions.", "The distance to the next band is the least at one k-point, among the states within 0.1 eV of the edge.", "Values are capped at 50 mₑ. A heavier mass is only rough, and the interpolation's noise can make it far too light.", "Coordinates of k are in the reciprocal axes of the conventional cell."], "caution": "The crystal's structure or ground state is in some doubt; see the notes after the results.", "values": {"electron_mass_mₑ": 3.0, "electron_masses_by_direction_mₑ": {"at 16° from [101]": 1.6, "at 5° from [10−1]": 3.5, "along b": 16}, "electron_density_of_states_mass_mₑ": 4.7, "effective_density_of_conduction_states_at_300_K_per_cm3": 2.6e+20, "conduction_bottom_at": "near k = (0.02, 0.05, 0.42)", "distance_to_the_next_conduction_band_eV": 0.0, "hole_mass_mₑ": 4.2, "hole_masses_by_direction_mₑ": {"along a": 1.5, "along b": 40, "normal to the ab plane": "over 50"}, "hole_density_of_states_mass_mₑ": 9.2, "effective_density_of_valence_states_at_300_K_per_cm3": 7e+20, "valence_top_at": "Γ", "distance_to_the_next_valence_band_eV": 0.0}, "structure": {"cell": {"a": 6.805, "b": 14.69, "c": 9.426, "beta": 123.91}, "sites": [["C", "4e", 0.0088, 0.1761, 0.2729], ["C", "4e", 0.051, 0.084, 0.3125], ["C", "4e", 0.1647, 0.693, 0.3979], ["S", "4e", 0.1073, 0.5073, 0.3478], ["S", "4e", 0.2921, 0.6021, 0.532], ["Cl", "4e", 0.1596, 0.2395, 0.9191], ["Cl", "4e", 0.2527, 0.0412, 0.5078], ["Cl", "4e", 0.2596, 0.7031, 0.9861], ["Cl", "4e", 0.4117, 0.0795, 0.1783]], "relaxed_in": "r²SCAN+rVV10", "starting_structure": "a calculated one from the Materials Cloud three-dimensional crystals database, as copied in the data set Massive Atomic Diversity"}, "ground_state": {"method": "r²SCAN+rVV10", "program": "dft", "energy_above_hull_meV_per_atom": 134, "magnetic_order": "none"}, "notes_on_the_results": {"notes": ["The valence band comes within 0.02 eV of its top at a point near k = (0.02, 0.05, 0.42) too.", "Holes, whose edge lies at Γ: 1.50 mₑ along a, 39.5 along b and 60 normal to the ab plane, with a harmonic mean of 4.24. Their band comes within 0.02 eV of that edge at a point near k = (0.02, 0.05, 0.42), where the gap counts as direct. Their density-of-states mass, with all bands and valleys, is 9.20 mₑ. At the edge's own wavevector, the next band lies 0.05 eV lower. Among the states within 0.1 eV of the edge, that vertical distance falls to zero.", "The remaining notes are on the crystal's structure and ground state.", "In our tests on crystals of molecules, so narrow a gap in r²SCAN+rVV10 was typically 25 to 40% narrower than HSE06's, which may itself be too narrow."], "on_the_method": {"known_error": "We have no test on crystals of molecules or on bands as narrow as its electrons' and holes', whose masses depend strongly on the functional, and whose real carriers often hop as small polarons."}}, "run_times": {"this_property": ["r²SCAN+rVV10 single point with band energies, 6 runs (36 atoms, 12 k-points): from 14 s (bands at 2 k-points) to 2.4 min (bands at 320 k-points) on 16 vCPUs (Intel Xeon), summing to 7.1 min.", "BoltzTraP2, band interpolation and Boltzmann transport (36 atoms, 15 bands, 334 irreducible k-points): 6 s on 4 vCPUs (AMD EPYC).", "Together these used 1.9 vCPU-hours."]}}